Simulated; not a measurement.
{"formula": "Y2FeC", "space_group": "Immm", "property": "magnetic moments under pressure", "method": {"name": "r²SCAN+rVV10, from cells of slightly less and more volume with the shape and atoms relaxed, at 0 K", "program": "dft", "known_error": "In our tests of r²SCAN on three strongly magnetic metals, the net moment's fall with pressure was within 12% of the measured one in two of them, but three times too small in YFe₂, and in 29 crystals whose d ln m/d ln V was 1 or more, another meta-GGA found no magnetic order in half, and typically differed by a factor of two in the rest."}, "notes": ["Its molecules, chains or layers are only weakly bound to one another, so the modulus, and any slope per GPa, is rough.", "The remaining notes are on the crystal's structure and ground state.", "r²SCAN puts the magnetic metals Cr, Fe and Co too low in energy beside many of their compounds, so one that has been made can seem unstable, most of all where that element is among its competing phases.", "r²SCAN+rVV10 can give a metal moments that are too large, or that the real one lacks, and can choose the wrong order."], "structure": {"cell": {"a": 3.543, "b": 3.723, "c": 12.819}, "sites": [["Y", "4i", 0, 0, 0.3688], ["Fe", "2a", 0, 0, 0], ["C", "2d", 0.5, 0, 0.5]], "relaxed_in": "r²SCAN+rVV10", "starting_structure": "a calculated one from the Alexandria database"}, "values": {"log_moment_slope_with_log_volume": 0.36, "hydrostatic_bulk_modulus_GPa": 65.4}, "ground_state": {"method": "r²SCAN+rVV10", "program": "dft", "energy_above_hull_meV_per_atom": 55, "magnetic_order": "antiferromagnetic"}, "notes_on_the_results": {"notes": ["With 2% less and more volume (steps of 0.02 in ln V), and the shape and atoms relaxed, in the same magnetic order, the pressure changes by +1.36 and −1.25 GPa, which is a bulk modulus of 65.4 GPa. Each 1% of volume changes a by 0.28%, b by 0.19% and c by 0.53%.", "The integral of the spin density's size, which is 0.80 μB per atom, changes by −0.72% when squeezed and by +0.73% when stretched, so d ln m/d ln V is 0.36."]}, "run_times": {"this_property": ["r²SCAN+rVV10 relaxation in a fixed cell, 7 runs (8 atoms, 540 k-points, spin-polarised): from 17 s (2 steps) to 30 s (3 steps) on 16 vCPUs, summing to 2.7 min."]}}